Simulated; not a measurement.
{"formula": "HfTi2Al2", "space_group": "P4/mbm", "property": "altermagnetism and spin splitting", "method": {"name": "r²SCAN", "program": "dft", "known_error": "Its classing of a given order agreed with a second analysis for all 137 antiferromagnets in our tests, so it is as sure as the calculated order and structure."}, "notes": ["In the calculated order, spins are opposed in all of the Ti–Ti pairs at 3.22 Å and in none at 3.68 Å. The real crystal's pattern can be another.", "The values leave out spin–orbit coupling.", "The remaining notes are on the crystal's structure and ground state.", "r²SCAN can give a metal moments that are too large, or that the real one lacks, and can choose the wrong order."], "values": {"is_altermagnet": false, "largest_spin_moment_within_a_sphere_μB": 0.85}, "structure": {"cell": {"a": 7.419, "c": 3.223}, "sites": [["Hf", "2a", 0, 0, 0], ["Ti", "4h", 0.1753, 0.6753, 0.5], ["Al", "4g", 0.3778, 0.8778, 0]], "relaxed_in": "r²SCAN", "starting_structure": "a calculated one from the Alexandria database"}, "ground_state": {"method": "r²SCAN", "program": "dft", "energy_above_hull_meV_per_atom": 65, "magnetic_order": "antiferromagnetic"}, "notes_on_the_results": {"notes": ["It isn't an altermagnet, since a translation takes one spin's atoms to the other's, which makes the two spins' bands the same at every k-point. None of the orders that were searched is one."]}}